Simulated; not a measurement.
{"formula": "Sc2As", "space_group": "P-62m", "property": "optical response and colour of a metal", "method": {"name": "r²SCAN", "program": "dft", "known_error": "In our tests on 21 metals, its reflectance near 633 nm missed the measured one by 4 percentage points in the median, but by 19 to 28 in copper, TiN and AuAl₂, and in an earlier test by 38 in VN."}, "notes": ["The spectrum is that of independent particles, without local fields or spin–orbit coupling. The free electrons' damping isn't calculated, but taken as 0.1 eV. The transitions between bands are smeared by 0.1 eV, and their lifetimes, which would smooth peaks and dips, are left out.", "A reflectance is a flat surface's at normal incidence, and the colour is that of its mirror reflection in daylight. They and ε are means over polarisations. The film is free-standing and has that mean ε, and the sunlight is AM1.5G. The sphere is far smaller than the wavelength, and a value for a range is a mean over photon energy. The dip is the lowest clear local minimum from 390 to 750 nm, and its place is only rough.", "These are the figures of the magnetic order that is given, and can change much with that order. The plasma energy and colour can be far off if the moments are false.", "The lowest plasmon is taken as the first energy at which ε₁ rises through zero with an ε₂ under 2, or under 5 if that zero is sharp. The strongest peak of energy loss can lie far higher. Over 8 eV ε₁ often grazes zero, so the plasmon can be many eV wide, and another zero could have counted. Its energy hasn't been tested against measurement."], "caution": "The crystal's structure or ground state is in some doubt; see the notes after the results.", "values": {"unscreened_plasma_energy_of_free_electrons_eV": 1.76, "least_unscreened_plasma_energy_over_polarisations_eV": 1.32, "polarisation_of_plasmon_and_onset": "along c", "lowest_plasmon_eV": 9.57, "interband_onset_eV": null, "reflectance_percent": {"450 nm": 33, "550 nm": 39, "633 nm": 50, "650 nm": 51}, "permittivity_at_633_nm": {"ε1": -1.1, "ε2": 15}, "dip_in_reflectance": {"wavelength_nm": 490, "reflectance_percent": 32}, "interband_ε2": {"0.5 eV": 41, "0.75 eV": 31, "1 eV": 18, "1.25 eV": 19, "1.5 eV": 22, "2 eV": 14, "3 eV": 8.8, "5 eV": 11}, "plasmonic_quality_−ε1/ε2_at_633_nm": 0.08, "colour_CIELAB": {"L*": 70, "a*": 9, "b*": 9, "C*": 13}, "sunlight_absorbed_by_an_opaque_piece_percent": 54, "daylight_through_a_10_nm_film_percent": 42, "width_of_hyperbolic_range_eV": 0.0, "absorption_of_a_small_sphere_in_water_um2_per_um3": {"400 to 700 nm": 17, "700 to 1350 nm": 5.6}, "mean_interband_ε2_from_800_to_2500_nm": 25}, "structure": {"cell": {"a": 7.305, "c": 3.879}, "sites": [["Sc", "3f", 0.4056, 0, 0], ["Sc", "3g", 0.743, 0, 0.5], ["As", "1a", 0, 0, 0], ["As", "2d", "1/3", "2/3", 0.5]], "relaxed_in": "r²SCAN", "starting_structure": "a calculated one from the Alexandria database"}, "ground_state": {"method": "r²SCAN", "program": "dft", "energy_above_hull_meV_per_atom": 25, "magnetic_order": "ferromagnetic"}, "notes_on_the_results": {"notes": ["The free electrons' plasma energy is 1.76 eV (1.3 across c and 2.4 along c). The plasmon is given for light polarised along c, where the crystal conducts best. That polarisation's ε₁ first rises through zero at 0.36 eV, but with an ε₂ of 48 that is too damped to count as a plasmon. The lowest zero that is sharp, or has little loss, is the plasmon at 9.57 eV.", "Up to 8 eV, the mean ε₂ of the transitions between bands has local peaks of 22 at 1.5 eV and 11 at 3.4 eV. For light polarised along c, the ε₂ of the transitions between bands is already over 1 at 0.3 eV, the lowest energy that is looked at, so no onset is given. A clear window, in which it stays under 1 just above the plasmon, is looked for only where the plasmon lies under 5 eV.", "At 633 nm, by axis, ε is −2.4 + 16i across c and 1.4 + 13i along c. Depending on the polarisation, it reflects 53% across c and 44% along c, a contrast of 9 points.", "Between 0.5 and 5 eV, a small sphere of it in water absorbs with its most prominent peak at 2.31 eV, where its cross-section for each volume is 21 μm² per μm³ and ε is 0.47 + 8.8i for the polarisation that absorbs most. By 5 eV that cross-section has risen further, to 44. The sphere's plasmon needs ε₁ near −3.5 and a small ε₂.", "From 1.78 eV to 2.26 eV, ε₁ is negative for one polarisation and positive for another, and that is the widest of several such stretches. But to count as hyperbolic it has to be larger in size than ε₂ in both, and no such range is 0.05 eV wide. Within that stretch it comes nearest at 2.09 eV, where ε is −1.9 + 12i across c and 1.6 + 10i along c.", "The remaining notes are on the crystal's structure and ground state.", "Another structure of this formula, one built by analogy with a form of Sc₂Sb, in space group P4/nmm, lies 23 meV per atom below the crystal.", "DFT often gives a metal weak moments that the real one lacks, so this one's may not be real."]}, "run_times": {"this_property": ["r²SCAN single point with independent-particle optics (9 atoms, 624 k-points, 140 bands, k·p interpolation between the k-points, spin-polarised): 5.6 min on 4 vCPUs (Intel Xeon)."]}}